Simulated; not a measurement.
{"formula": "BiScSe2", "space_group": "R-3m", "property": "optical response and colour of a metal", "method": {"name": "r²SCAN+rVV10", "program": "dft", "known_error": "In our tests on 21 metals, its reflectance near 633 nm missed the measured one by 4 percentage points in the median, but by 19 to 28 in copper, TiN and AuAl₂, and in an earlier test by 38 in VN."}, "notes": ["The spectrum is that of independent particles, without local fields or spin–orbit coupling. The free electrons' damping isn't calculated, but taken as 0.1 eV. The transitions between bands are smeared by 0.1 eV, and their lifetimes, which would smooth peaks and dips, are left out.", "A reflectance is a flat surface's at normal incidence, and the colour is that of its mirror reflection in daylight. They and ε are means over polarisations. The film is free-standing and has that mean ε, and the sunlight is AM1.5G. The sphere is far smaller than the wavelength, and a value for a range is a mean over photon energy.", "The lowest plasmon is taken as the first energy at which ε₁ rises through zero with an ε₂ under 2, or under 5 if that zero is sharp. The strongest peak of energy loss can lie far higher."], "structure": {"cell": {"a": 3.775, "c": 26.456}, "sites": [["Bi", "3a", 0, 0, 0], ["Sc", "3b", 0, 0, 0.5], ["Se", "6c", 0, 0, 0.1086]], "relaxed_in": "r²SCAN+rVV10", "starting_structure": "a calculated one from the Alexandria database"}, "values": {"unscreened_plasma_energy_of_free_electrons_eV": 4.09, "least_unscreened_plasma_energy_over_polarisations_eV": 0.72, "polarisation_of_plasmon_and_onset": "across c", "lowest_plasmon_eV": 1.37, "interband_onset_eV": 1.22, "width_of_clear_window_above_plasmon_eV": 0.0, "reflectance_percent": {"450 nm": 44, "550 nm": 36, "633 nm": 37, "650 nm": 37}, "permittivity_at_633_nm": {"ε1": 8.1, "ε2": 11}, "interband_ε2": {"0.5 eV": 0.0, "0.75 eV": 0.06, "1 eV": 1.1, "1.25 eV": 2.1, "1.5 eV": 4.5, "2 eV": 11, "3 eV": 13, "5 eV": 6.9}, "colour_CIELAB": {"L*": 68, "a*": 3, "b*": -7, "C*": 8}, "sunlight_absorbed_by_an_opaque_piece_percent": 53, "daylight_through_a_10_nm_film_percent": 37, "width_of_hyperbolic_range_eV": 0.97, "absorption_of_a_small_sphere_in_water_um2_per_um3": {"400 to 700 nm": 14, "700 to 1350 nm": 12}, "mean_interband_ε2_from_800_to_2500_nm": 1.5}, "ground_state": {"method": "r²SCAN+rVV10", "program": "dft", "energy_above_hull_meV_per_atom": 96, "magnetic_order": "none"}, "notes_on_the_results": {"notes": ["The free electrons' plasma energy is 4.09 eV (5.0 across c and 0.7 along c). The plasmon is given for light polarised across c, where the crystal conducts best. With the transitions between bands, the lowest plasmon lies at 1.37 eV, where that polarisation's ε₁ rises through zero and ε₂, with the free electrons' part, is 3.0. With such a loss a zero counts only if its width is under a fifth of its energy, and this one's width is 0.24 eV, which depends on the assumed damping. By axis, the lowest plasmons are: 1.37 eV across c and none under 8 eV (a zero at 0.14 eV is too damped) along c.", "Up to 8 eV, the mean ε₂ of the transitions between bands has a local peak of 15 at 2.8 eV. For light polarised across c, the ε₂ of the transitions between bands first reaches 1 at 1.22 eV. It is over 1 at the plasmon, so no clear window, in which it would stay under 1, opens there.", "At 633 nm, by axis, ε is 6.7 + 8.5i across c and 11 + 17i along c. Depending on the polarisation, it reflects 33% across c and 45% along c, a contrast of 12 points.", "Between 0.5 and 5 eV, a small sphere of it in water absorbs with its most prominent peak at 1.24 eV, where its cross-section for each volume is 37 μm² per μm³ and ε is −3.5 + 2.4i for the polarisation that absorbs most. By 5 eV that cross-section has risen further, to 56. The sphere's plasmon needs ε₁ near −3.5 and a small ε₂.", "From 0.3 eV, the lowest energy that is looked at, to 1.27 eV the crystal is hyperbolic: ε₁ is negative for one polarisation and positive for another, and in both larger in size than ε₂. The loss matters least at 0.81 eV, where ε is −27 + 4.6i across c and 19 + 0.62i along c. Its upper end is set by the negative ε₁, and just beyond it ε is −2.3 + 2.5i across c."]}, "run_times": {"this_property": ["r²SCAN+rVV10 single point with independent-particle optics (4 atoms, 675 k-points, 36 empty bands): 4.8 min on 4 vCPUs (AMD EPYC)."]}}